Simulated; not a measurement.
{"property": "local vibrational modes of a defect", "host": "germanium", "formula": "Ge", "defect": "an interstitial H paired with an interstitial H", "symbol": "H_i–H_i", "charge": "0", "space_group_of_the_host": "Fd-3m", "series": ["Local modes of an interstitial H paired with another defect, in germanium", "Local modes of H_i–H_i in germanium, by charge", "Local modes of H_i–H_i(0) across hosts"], "method": "Every value is calculated by DFT, and not measured, in the plane-wave PAW program VASP 6.6.1, and is in the meta-GGA r²SCAN unless it's under another method's name. The cell has 64 sites, on the measured lattice (at 298 K, doi:10.1107/S0021889875010965), with a shifted 2×2×2 k-mesh, a cutoff of 500 eV and the PAW files Ge_d and H_GW. Each run began with a rough one in PBEsol. The form and spin that it starts from were the lowest at this charge in HSE06, in a search of many sites, shapes and spins in our DFT code, on an earlier build, in which this charge is stable for some Fermi levels. That leaves out states whose carrier spreads into the host's bands. Such a search misses a lower form in about 4% of cases. r²SCAN relaxed that start, and moved each light atom (H#2 and H#1) by ±0.02 Å along three axes. The other force constants began as the perfect supercell's in r²SCAN, with guessed springs for new bonds. Those that a local mode needs were then calculated, by further moves along it, until at least 95% of it lay along calculated moves. That analysis is by our own code. To compare methods, r²SCAN, the screened hybrid HSE06 and the GGAs PBEsol and RPBE were each set to relax the defect in a cell of 64 sites with one k-point, and to move it there along the highest of those modes, up to three (only the highest of a degenerate set), allowing for a small change in their shape. All keep that one lattice. Each method's own would change its values. A stretch's anharmonic levels solve Schrödinger's equation on r²SCAN's curve along that mode alone. That leaves out its coupling to bends, rotation and the neighbours' own motion, which matters most for H between two atoms or in a strong hydrogen bond. There is no dispersion term, spin–orbit coupling, temperature or zero-point expansion of the lattice.", "lab_check": "For modes of H, r²SCAN passed a check against 43 measured lines, mostly stretches, in Si, Ge, III–V and II–VI compounds and oxides. Taking the anharmonic fundamental where one is given, it was 3.3% off on average and 12% at worst, and its changes between defects in one host were 15% off, with the right sign in all 61 that were over 3%. Ten of those stretches have only a harmonic value, which was 5% too high on average. With the same anharmonic shifts, HSE06 was about 4% off (mostly too high), PBEsol 6% (mostly too low) and RPBE 3%. Over both H and heavier atoms, 45 isotope shifts were 4.6% off. Most of the measured lines were read in abstracts, reviews and tables, and no mode in a gap of the host's bands was among them.", "known_error": "No larger cell was tried in this host. In silicon, a cell of this size with this k-mesh mostly gave wavenumbers up to 3% lower than one of 216 sites, and another structure for H beside Pt or Ag. Harder PAW files at 950 eV changed 115 defects' modes by 0.5% on average and 7% at most. Moving every atom changed three defects' by at most 0.2%. A mode near a band's edge can count as local in one cell and not in another, and one can be missed if it's weakly localised, above all in a gap, or if it lies mostly on a displaced neighbour. Under 1,000 cm⁻¹ HSE06's values, which come from its forces, are now and then rough. ", "definitions": "A local mode here lies outside the perfect crystal's phonon bands (over 1% above their top, or in a gap and 2.5% clear of them), and has at least 30% of its kinetic energy on the light atoms and their neighbours. The defect's other atoms may have modes of their own, which are given apart, and only where they were calculated and lie over 2% above the bands. The point group is that of the atoms within about 3 Å of the defect, to 0.05 Å. Modes that it makes degenerate are given as one, at their mean, since the cell's shape and its k-points can split them, and can lower the point group too. Wavenumbers are harmonic unless they're called anharmonic, and are for each element's commonest isotope. Whether a mode shows in infrared absorption or Raman scattering isn't calculated. A light atom's force constants and own wavenumbers are with every other atom held, along its three principal axes, and aren't lines of a spectrum. Its quartiles are those of the wavenumbers among which its kinetic energy along that axis is shared once all atoms move. Inside the host's bands these are rough, since they rest mostly on the perfect crystal's force constants, and are no sharp lines. A small v is a vacancy.", "notes": ["A light atom's bond is 0.6% off that of the search, whose cell had 216 sites, so this cell may be too small for it.", "HSE06 has no value for a mode that may mix strongly with others in that method, or that it found unstable.", "PBEsol has no value for a mode that may mix strongly with others in that method, or that it found unstable.", "RPBE has no value for a mode that may mix strongly with others in that method, or that it found unstable."], "structure_in_r²SCAN": {"shape": "One H lies between the sites, with 1 H at 0.75 Å and 3 Ge at 2.24 to 2.48 Å. One H lies between the sites, with 1 H at 0.75 Å and 4 Ge at 2.31 to 2.65 Å. Those two atoms are 0.75 Å apart.", "point_group": "Cs", "atoms_Å": {"H#1": "0.000 0.000 0.000", "H#2": "-0.133 0.731 0.120"}, "largest_force_left_eV/Å": 0.01}, "electrons_in_r²SCAN": {"net_spin_μB": 0, "least_gap_within_one_spin_at_the_k_point_eV": 0.94, "energies_of_other_net_spins_above_it_unrelaxed_with_64_sites_and_one_k_point_eV": {"2 μB": 0.85}}, "top_of_the_host's_phonon_bands_in_r²SCAN": "297 cm⁻¹, from the force constants of a perfect cell of 216 sites.", "local_modes": [{"r²SCAN_wavenumber_cm⁻¹": 4049, "degeneracy": 1, "lies": "1264% above the host's phonon bands", "motion": "It mainly stretches H#1–H#2.", "shares_of_its_kinetic_energy": {"H#2": 0.5, "H#1": 0.5}, "moves_for_a_longest_of_1": {"H#1": "0.18 -0.97 -0.16", "H#2": "-0.18 0.97 0.16"}, "changes_of_bonds_with_those_moves": {"H#1–H#2": 2.0}, "direction_of_H#2's_move": "14° from a ⟨100⟩ direction", "isotopes_in_r²SCAN": [{"change": "D in place of H at H#2 and H#1", "wavenumber_cm⁻¹": 2864, "shift_cm⁻¹": -1184.9, "ratio_of_H's_to_D's": 1.414}], "anharmonic_in_r²SCAN": {"fundamental_cm⁻¹": 3729, "change_from_the_harmonic_%": -7.9, "first_overtone_cm⁻¹": 7120, "fundamental_with_D_cm⁻¹": 2706, "ratio_of_H's_to_D's": 1.378, "change_in_H#1–H#2_in_Å_and_energy_in_eV": ["-0.327 4.244", "-0.164 0.619", "0.000 0.000", "0.164 0.283", "0.327 0.811", "0.491 1.334", "0.654 1.773"]}, "by_method_with_64_sites_and_one_k_point_cm⁻¹": {"r²SCAN": 4033, "HSE06": 4041, "PBEsol": 3687, "RPBE": 3915}, "methods'_range_as_%_of_their_mean": 9.0}, {"r²SCAN_wavenumber_cm⁻¹": 703, "degeneracy": 1, "lies": "137% above the host's phonon bands", "motion": "The H₂ molecule mainly rattles as a whole.", "shares_of_its_kinetic_energy": {"H#1": 0.6, "H#2": 0.39}, "moves_for_a_longest_of_1": {"H#1": "0.50 -0.08 -0.86", "H#2": "0.27 -0.14 -0.76"}, "direction_of_H#1's_move": "15° from a ⟨110⟩ direction", "isotopes_in_r²SCAN": [{"change": "D in place of H at H#2 and H#1", "wavenumber_cm⁻¹": 500, "shift_cm⁻¹": -203.0, "ratio_of_H's_to_D's": 1.406}], "note": "In a cell of 64 sites with one k-point it changed its shape, or by over 6%, so its value is less sure, and the methods aren't compared on it."}, {"r²SCAN_wavenumber_cm⁻¹": 695, "degeneracy": 1, "lies": "134% above the host's phonon bands", "motion": "The H₂ molecule mainly rattles as a whole.", "shares_of_its_kinetic_energy": {"H#2": 0.59, "H#1": 0.4}, "moves_for_a_longest_of_1": {"H#1": "0.77 -0.04 0.27", "H#2": "0.86 -0.06 0.51"}, "direction_of_H#2's_move": "14° from a ⟨110⟩ direction", "isotopes_in_r²SCAN": [{"change": "D in place of H at H#2 and H#1", "wavenumber_cm⁻¹": 495, "shift_cm⁻¹": -200.7, "ratio_of_H's_to_D's": 1.406}], "by_method_with_64_sites_and_one_k_point_cm⁻¹": {"r²SCAN": 711, "HSE06": 715, "PBEsol": 685, "RPBE": 699}, "methods'_range_as_%_of_their_mean": 4.2}, {"r²SCAN_wavenumber_cm⁻¹": 658, "degeneracy": 1, "lies": "122% above the host's phonon bands", "motion": "The H₂ molecule mainly rattles as a whole.", "shares_of_its_kinetic_energy": {"H#2": 0.5, "H#1": 0.49}, "moves_for_a_longest_of_1": {"H#1": "-0.09 -0.98 0.07", "H#2": "-0.11 -0.99 0.10"}, "direction_of_H#2's_move": "8° from a ⟨100⟩ direction", "isotopes_in_r²SCAN": [{"change": "D in place of H at H#2 and H#1", "wavenumber_cm⁻¹": 469, "shift_cm⁻¹": -188.6, "ratio_of_H's_to_D's": 1.402}]}], "light_atoms_in_r²SCAN": [{"atom": "H#2", "neighbours_Å": {"H#1": 0.752}, "principal_axes": [{"axis": "-0.18 0.97 0.16", "force_constant_eV/Å²": 31.2, "own_wavenumber_cm⁻¹": 2902}, {"axis": "0.66 0.00 0.75", "force_constant_eV/Å²": 1.19, "own_wavenumber_cm⁻¹": 566}, {"axis": "0.73 0.24 -0.64", "force_constant_eV/Å²": 0.73, "own_wavenumber_cm⁻¹": 444}], "harmonic_zero_point_energy_saved_by_D_meV": 56}, {"atom": "H#1", "neighbours_Å": {"H#2": 0.752}, "principal_axes": [{"axis": "-0.18 0.97 0.16", "force_constant_eV/Å²": 31.2, "own_wavenumber_cm⁻¹": 2899}, {"axis": "-0.68 -0.24 0.69", "force_constant_eV/Å²": 1.18, "own_wavenumber_cm⁻¹": 564}, {"axis": "0.71 0.01 0.71", "force_constant_eV/Å²": 0.74, "own_wavenumber_cm⁻¹": 447}], "harmonic_zero_point_energy_saved_by_D_meV": 56}], "bonds_by_method_with_64_sites_and_one_k_point_Å": {"H#1–H#2": {"r²SCAN": 0.754, "HSE06": 0.758, "PBEsol": 0.787, "RPBE": 0.762}}, "host_crystal": {"primitive_cell_Å": ["0.0000 2.8289 -2.8289", "-2.8285 -2.8288 0.0000", "0.0000 2.8289 2.8289"], "supercell_matrices": {"64 sites": [[2, 4, 2], [2, 0, 2], [2, 0, -2]]}}, "run_times": ["r²SCAN relaxation, force constants and local modes, in VASP, in the small cell, on a 2×2×2 k-mesh (66 atoms): 5,841 s on 32 vCPUs (AMD EPYC).", "r²SCAN relaxation and displacements, in VASP, in the small cell (66 atoms): 2,415 s on 16 vCPUs (Intel Xeon).", "HSE06 relaxation and displacements, in VASP, in the small cell (66 atoms): 4,527 s on 32 vCPUs (Intel Xeon).", "PBEsol relaxation and displacements, in VASP, in the small cell (66 atoms): 880 s on 16 vCPUs (AMD EPYC).", "RPBE relaxation and displacements, in VASP, in the small cell (66 atoms): 446 s on 16 vCPUs (AMD EPYC).", "r²SCAN single point at another spin, in VASP, in the small cell (66 atoms): 215 s on 32 vCPUs (AMD EPYC)."]}